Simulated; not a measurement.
{"formula": "K2AgSb", "space_group": "Cmcm", "property": "phonon spectrum", "method": {"name": "harmonic phonons by finite displacements in r²SCAN+rVV10", "program": "The DFT code for the forces and phonopy 4.13 for the interpolation, with our own scripts for the force constants and sums", "known_error": "In our tests of r²SCAN on insulators without moments, the highest optical frequency at Γ, without any longitudinal shift, was typically 1.3% from the measured one (91 crystals) and the entropy at 298 K 1.2% (62), with nine in ten within about 6 and 4%, but one soft polar mode was 30% too low."}, "notes": ["The force constants are from frozen waves at 6 distinct wavevectors, on a superlattice that is at least 12 Å across.", "The LO–TO splitting is from Born charges and ε∞ found by perturbation theory with r²SCAN.", "The optical frequencies at Γ are without the shift of the longitudinal modes.", "The sums over the modes are given whether or not the crystal survives to each temperature, and leave out anharmonicity and thermal expansion.", "An instability between the calculated wavevectors could be missed, as could a weak one to a uniform strain.", "The Debye temperature is that of a Debye spectrum with the same mean frequency, and can lie far from the usual one, which rests on the sound waves.", "Wavevectors q are in the reciprocal axes of the conventional cell.", "The values leave out spin–orbit coupling.", "The remaining notes are on the crystal's structure and ground state.", "The gap in r²SCAN+rVV10 is typically 20 to 30% too narrow, by our tests."], "caution": "Some of these results are doubtful; see the notes after them.", "values": {"has_imaginary_modes": false, "highest_frequency_cm-1": 203, "optical_frequencies_at_gamma_cm-1": [57, 61, 63, 63, 63, 75, 81, 85, 90, 97, 98, 99, 100, 121, 124, 124, 124, 137, 152, 168, 195], "highest_longitudinal_frequency_at_gamma_cm-1": 203, "frequencies_at_zone_boundary_cm-1": {"q = (1, 0, 0)": [26, 30, 32, 51, 56, 61, 64, 70, 72, 73, 82, 86, 96, 108, 109, 113, 116, 124, 125, 132, 140, 149, 168, 195], "q = (0, 0, 1/2)": [37, 37, 51, 51, 53, 53, 63, 63, 73, 73, 77, 77, 97, 97, 107, 107, 129, 129, 133, 133, 133, 133, 188, 188], "q = (1/2, 1/2, 0)": [38, 39, 47, 56, 56, 61, 66, 69, 70, 76, 78, 83, 92, 97, 104, 112, 121, 122, 124, 134, 142, 145, 169, 199], "q = (1/2, 1/2, 1/2)": [40, 40, 49, 49, 55, 55, 67, 67, 73, 73, 82, 82, 95, 95, 105, 105, 120, 120, 127, 127, 147, 147, 184, 184], "q = (1, 0, 1/2)": [51, 51, 52, 52, 58, 58, 60, 60, 77, 77, 82, 82, 96, 96, 108, 108, 120, 120, 128, 128, 139, 139, 185, 185]}, "dispersion_cm-1": {"(ζ, 0, 0)": {"ζ = 0": [0, 0, 0, 57, 61, 63, 63, 64, 75, 81, 85, 90, 97, 99, 100, 103, 121, 124, 124, 137, 146, 152, 167, 195], "ζ = 1/4*": [9, 11, 26, 57, 60, 63, 64, 66, 71, 84, 85, 87, 91, 102, 105, 105, 113, 122, 130, 136, 143, 153, 168, 195], "ζ = 1/2*": [19, 21, 44, 51, 57, 62, 63, 74, 75, 80, 81, 86, 89, 105, 107, 108, 112, 116, 134, 134, 141, 154, 168, 195], "ζ = 3/4*": [27, 29, 36, 50, 57, 61, 64, 72, 75, 76, 83, 84, 95, 107, 108, 110, 114, 118, 130, 133, 140, 151, 168, 195], "ζ = 1": [26, 30, 32, 51, 56, 61, 64, 70, 72, 73, 82, 86, 96, 108, 109, 113, 116, 124, 125, 132, 140, 149, 168, 195]}, "(0, ζ, 0)": {"ζ = 0": [0, 0, 0, 57, 62, 63, 63, 63, 75, 85, 90, 97, 99, 99, 100, 103, 121, 124, 124, 125, 137, 152, 167, 203], "ζ = 1/4": [11, 22, 31, 57, 57, 61, 63, 67, 76, 82, 88, 89, 93, 96, 106, 108, 119, 124, 124, 134, 134, 149, 168, 202], "ζ = 1/2*": [11, 37, 47, 52, 56, 62, 65, 66, 72, 80, 80, 82, 90, 97, 113, 116, 117, 124, 126, 128, 140, 146, 169, 200], "ζ = 3/4*": [23, 37, 38, 52, 56, 62, 65, 65, 75, 75, 81, 84, 92, 106, 112, 115, 120, 122, 122, 130, 142, 146, 169, 197], "ζ = 1": [26, 30, 32, 51, 56, 61, 64, 70, 72, 73, 82, 86, 96, 108, 109, 113, 116, 124, 125, 132, 140, 149, 168, 195]}, "(0, 0, ζ)": {"ζ = 0": [0, 0, 0, 57, 61, 63, 63, 63, 75, 81, 85, 97, 99, 99, 100, 101, 121, 124, 124, 125, 137, 152, 177, 195], "ζ = 1/8*": [10, 15, 20, 56, 60, 62, 63, 63, 75, 78, 85, 93, 95, 99, 103, 103, 123, 125, 126, 126, 135, 149, 178, 195], "ζ = 1/4*": [20, 30, 36, 51, 58, 61, 63, 63, 74, 76, 83, 85, 93, 96, 103, 111, 125, 128, 129, 130, 131, 144, 181, 193], "ζ = 3/8*": [29, 42, 45, 46, 55, 59, 63, 63, 73, 75, 78, 80, 94, 98, 100, 118, 120, 131, 131, 132, 133, 137, 184, 191], "ζ = 1/2": [37, 37, 51, 51, 53, 53, 63, 63, 73, 73, 77, 77, 97, 97, 107, 107, 129, 129, 133, 133, 133, 133, 188, 188]}}, "density_of_states": {"bin_width_cm-1": 20, "percent_of_modes": [1, 6, 17, 20, 14, 14, 14, 7, 3, 5, 0]}, "mean_frequency_cm-1": 95, "mean_frequency_by_element_cm-1": {"K": 101, "Ag": 82, "Sb": 98}, "debye_temperature_of_the_mean_frequency_K": 183, "widest_gap_cm-1": 13, "branch_groups": [{"branches": 22, "range_cm-1": [0, 154], "kinetic_energy_percent": {"K": 54, "Sb": 24, "Ag": 22}}, {"branches": 2, "range_cm-1": [167, 203], "kinetic_energy_percent": {"Ag": 61, "Sb": 37}}], "zero_point_energy_meV_per_atom": 17.7, "vibrational_free_energy_meV_per_atom": {"50 K": 16, "100 K": 8, "200 K": -24, "298 K": -67, "600 K": -245, "1000 K": -542}, "vibrational_entropy_J_per_K_mol_atoms": {"50 K": 9.5, "100 K": 21.9, "200 K": 37.7, "298 K": 47.3, "600 K": 64.6, "1000 K": 77.3}, "isochoric_heat_capacity_J_per_K_mol_atoms": {"50 K": 14.3, "100 K": 21.0, "200 K": 23.8, "298 K": 24.4, "600 K": 24.8, "1000 K": 24.9}, "isochoric_specific_heat_at_298_K_J_per_g_K": 0.317, "mean_on_site_force_constant_N_per_m": {"K": 25, "Ag": 61, "Sb": 85}, "rms_displacement_along_one_axis_at_298_K_Å": null, "rms_displacement_along_one_axis_at_0_K_Å": null, "rms_displacement_by_axis_at_298_K_Å": null}, "structure": {"cell": {"a": 10.384, "b": 8.283, "c": 6.199}, "sites": [["K", "8g", 0.1719, 0.3526, 0.25], ["Ag", "4a", 0, 0, 0], ["Sb", "4c", 0, 0.7338, 0.25]], "relaxed_in": "r²SCAN+rVV10", "starting_structure": "a measured one from the Crystallography Open Database"}, "ground_state": {"method": "r²SCAN+rVV10", "program": "dft", "energy_above_hull_meV_per_atom": 0, "magnetic_order": "none"}, "notes_on_the_results": {"notes": ["No mode is imaginary at the wavevectors that were calculated. Between them the interpolation dips to 7i cm⁻¹ in a few modes, which is probably its own error. Calculated directly at q = (0, 1/4, 0), where it gave 7i, the lowest mode is 11 cm⁻¹.", "The zone's boundary is listed only where a wave doubles the cell. The softest mode there has 52% of its kinetic energy on Sb and 48% on K, and moves the atoms mostly along a. K moves furthest.", "The displacements are unsettled and may be far off, and the sums at 50 to 200 K are less sure than the rest, since they rest on the longest waves, which the interpolation makes too soft.", "The dispersion's lines are in the reciprocal axes of the conventional cell, and run from Γ up to the wave that doubles the primitive cell. A point with * is interpolated, which is least sure for the lowest branches, and can make a real mode imaginary. At ζ = 0 the longitudinal modes have their shift for that direction. Here the interpolation may well make the lowest modes too soft.", "The remaining notes are on the crystal's structure and ground state.", "The crystal's relaxation began in space group C222_1 with 8 atoms in the primitive cell, and ended within 0.03 Å of the higher symmetry of space group Cmcm."]}, "run_times": {"this_property": ["r²SCAN+rVV10 single point, 2 runs (8 atoms): 19 s (120 k-points) and 22 s (128 k-points) on 4 vCPUs (AMD EPYC).", "r²SCAN+rVV10 single point, 42 runs: from 9 s (8 atoms, 128 k-points) to 1.7 min (64 atoms, 15 k-points) on 16 vCPUs, summing to 20 min.", "r²SCAN DFPT permittivity and Born charges with their ground state (8 atoms, 72 k-points, 480-point k-mesh for the density and further k-points of its own for the field's response): 76 s on 16 vCPUs (AMD EPYC).", "phonopy, phonon spectrum and thermal properties from given force constants (8 atoms): 2 s on 4 vCPUs (Intel Xeon).", "phonopy, phonon density of states from given force constants (8 atoms): 1 s on 4 vCPUs (Intel Xeon).", "phonopy, phonon dispersion from given force constants (8 atoms): 1 s on 4 vCPUs (Intel Xeon).", "Together these used 5.6 vCPU-hours."]}}